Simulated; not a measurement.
{"formula": "FeAl6", "space_group": "Cmcm", "property": "phonon-limited electrical resistivity", "method": {"name": "Harmonic phonons and their coupling to the electrons by linear response in r²SCAN, without spin–orbit coupling, and then the Boltzmann equation, whose result our own script scales to the converged plasma energy", "program": "dft", "known_error": "In our tests it gave 0.35 to 1.6 times the measured resistivities of 37 compounds, and typically 0.85 times."}, "notes": ["The mesh of phonons stands for a supercell 11 Å wide. The electrons' smearing of 0.4 eV, with which the phonons were calculated, can hide a weak charge-density wave. For the sums over the Fermi surface, the phonons and their coupling were interpolated onto a much denser mesh.", "The resistivity that is given without an axis is the inverse of the conductivity's mean over directions, the mean free path is a mean too, and the plasma energy a root mean square.", "In our tests on 20 superconductors, λ in r²SCAN was typically 1.5 times the value inferred from experiment.", "The remaining notes are on the crystal's structure and ground state.", "r²SCAN puts the magnetic metals Cr, Fe and Co too low in energy beside many of their compounds, so one that has been made can seem unstable, most of all where that element is among its competing phases."], "caution": "Some of these results are doubtful; see the notes after them.", "values": {"resistivity_300K_microohm_cm": 41, "resistivity_by_axis_300K_microohm_cm": {"a": 120, "b": 26, "c": 38}, "resistivity_rise_300K_percent_per_K": 0.4, "resistivity_77K_microohm_cm": 4.5, "resistivity_of_8nm_wire_along_best_of_three_axes_300K_microohm_cm": 44, "current_weighted_mean_free_path_300K_nm": 7.0, "drude_lifetime_300K_fs": 11, "electronic_thermal_conductivity_by_wiedemann_franz_300K_W_per_m_K": 18, "plasma_energy_eV": 3.3, "plasma_energy_by_axis_eV": {"a": 1.8, "b": 4.1, "c": 3.4}, "root_mean_square_fermi_speed_1e6_m_per_s": 0.41, "states_of_both_spins_at_fermi_level_per_eV_per_atom": 0.35, "electron_phonon_coupling_lambda": 0.45, "transport_electron_phonon_coupling": 0.45, "phonon_energy_below_which_half_of_the_transport_coupling_lies_meV": 26, "phonon_energy_below_which_half_of_the_resistivity_at_77K_lies_meV": 16}, "structure": {"cell": {"a": 7.38, "b": 6.408, "c": 8.682}, "sites": [["Fe", "4c", 0, 0.0386, 0.25], ["Al", "8e", 0.1767, 0, 0], ["Al", "8f", 0, 0.3524, 0.0984], ["Al", "8g", 0.1819, 0.7088, 0.25]], "relaxed_in": "r²SCAN", "starting_structure": "a calculated one from the Materials Project"}, "ground_state": {"method": "r²SCAN", "program": "dft", "energy_above_hull_meV_per_atom": 6, "magnetic_order": "none"}, "notes_on_the_results": {"notes": ["The density of states is averaged over much less than 0.1 eV, and a mean over that range differs from it.", "In μΩ cm, the resistivity is 1207 times the transport coupling, λ_tr, over the square of the plasma energy in eV, times 0.90 for how fully 300 K excites the phonons, and times 0.89 for the rest: the current favours the states that scatter least, and the bands change within kT of the Fermi level. The rise with temperature and the value at 77 K are by Ziman's formula, which at 77 K lay 10 to 80% above the full Boltzmann equation in our tests.", "The wire is a square one along b, the best of three directions at right angles, whose walls scatter every electron diffusely. Wires in other directions may differ: in our two tests on cubic metals, they gave up to 7% more in NiAl, and about twice as much in ReO₃.", "The mean free path isn't scaled to the converged plasma energy, and its convergence with the mesh for the Fermi surface wasn't checked. With an eighth of the points on the mesh for the Fermi surface, the resistivity comes out 3% lower, and changes by up to 3% along single directions, and the wire's differs by 1%. The density of states on the mesh for the Fermi surface is 5% above the converged one, so λ is probably about as much too high. The figure that is given for the states at the Fermi level is the converged one, and not the mesh's. The phonons' own mesh wasn't refined. At q = (0, 0, 0.5), q = (0.5, 0.5, 0) and q = (1, 0, 0.5) in the reciprocal axes of the cell that is given, where a distortion would double the primitive cell, the phonons are merely interpolated, so an instability there could be missed."]}, "run_times": {"this_property": ["r²SCAN single point (14 atoms, 48 k-points): 6 s on 4 vCPUs (AMD EPYC).", "r²SCAN single point (14 atoms, 500 k-points): 10 s on 16 vCPUs (AMD EPYC).", "r²SCAN relaxation (14 atoms, 192 k-points, 4 steps): 10 s on 16 vCPUs (AMD EPYC).", "r²SCAN DFPT electron–phonon coupling with its ground state, Boltzmann resistivity and Eliashberg equations (14 atoms, 216 k-points, 8-point q-mesh, 4,096-point fine k- and q-mesh): 86 min on 60 vCPUs (Intel Xeon).", "Together these used 86 vCPU-hours."]}}